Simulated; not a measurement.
{"formula": "Cs3VO(CO3)(O2)2", "space_group": "Cm", "property": "electronic permittivity and Born charges", "method": {"name": "HSE06 perturbation theory, with the ions held, on the structure from r²SCAN", "program": "dft", "known_error": "In our tests of HSE06 on 19 crystals without moments, the electronic permittivity was typically 2% from the measured one, and at worst 35% too low."}, "notes": ["The indices and the reflectance, at normal incidence, hold well below the gap and above the vibrations, and the polarisability is by Clausius and Mossotti's relation. A single permittivity is a mean over directions, and the single index and the reflectance follow from the mean electronic permittivity. The principal indices are listed lowest first, and the birefringence is their spread.", "Tensors have x along a and y in the plane of a and b, and a Born tensor is that of the atom at its site's listed position, with a row for each direction of the field. An element's sites are numbered in the structure's order.", "The structure's stability wasn't tested in HSE06.", "The remaining notes are on the crystal's structure and ground state.", "In a chromate or an alkali metal's vanadate, the gap in r²SCAN can be too wide, as four were by 15 to 23% in our tests."], "structure": {"cell": {"a": 9.45, "b": 10.113, "c": 6.18, "beta": 123.3}, "sites": [["Cs", "2a", 0, 0, 0], ["Cs", "4b", 0.0321, 0.2808, 0.5468], ["V", "2a", 0.4038, 0, 0.9144], ["C", "2a", 0.7264, 0, 0.2418], ["O", "2a", 0.3001, 0, 0.6001], ["O", "2a", 0.634, 0, 0.3353], ["O", "2a", 0.6404, 0, 0.9857], ["O", "2a", 0.8855, 0, 0.3765], ["O", "4b", 0.2978, 0.127, -0.003], ["O", "4b", 0.4258, 0.1896, 0.9728]], "relaxed_in": "r²SCAN", "starting_structure": "a measured one from the Crystallography Open Database"}, "values": {"electronic_permittivity": 2.59, "refractive_index": 1.61, "principal_refractive_indices": [1.604, 1.61, 1.61], "birefringence": 0.006, "reflectance_below_the_gap": 0.054, "electronic_polarisability_Å3_per_formula_unit": 20.4, "electronic_permittivity_tensor": [[2.58, 0, 0.01], [0, 2.59, 0], [0.01, 0, 2.58]], "born_charges_e": [{"site": "Cs1", "mean": 1.46, "tensor": [[1.61, 0, -0.12], [0, 1.34, 0], [-0.07, 0, 1.42]]}, {"site": "Cs2", "mean": 1.38, "tensor": [[1.17, 0.02, -0.07], [-0.11, 1.46, -0.28], [-0.07, -0.09, 1.51]]}, {"site": "V", "mean": 3.03, "tensor": [[2.38, 0, 0.12], [0, 3.24, 0], [-0.01, 0, 3.46]]}, {"site": "C", "mean": 2.06, "tensor": [[3.21, 0, 0.89], [0, 0.19, 0], [0.6, 0, 2.78]]}, {"site": "O1", "mean": -1.42, "tensor": [[-0.76, 0, 0.15], [0, -0.74, 0], [0.2, 0, -2.75]]}, {"site": "O2", "mean": -1.45, "tensor": [[-2.01, 0, 0.16], [0, -0.68, 0], [0.12, 0, -1.67]]}, {"site": "O3", "mean": -1.37, "tensor": [[-1.65, 0, -0.36], [0, -0.42, 0], [-0.16, 0, -2.05]]}, {"site": "O4", "mean": -1.57, "tensor": [[-2.2, 0, -0.84], [0, -0.93, 0], [-0.75, 0, -1.57]]}, {"site": "O5", "mean": -0.85, "tensor": [[-1.11, 0.29, 0.1], [0.94, -0.74, -0.19], [0.2, -0.06, -0.69]]}, {"site": "O6", "mean": -0.9, "tensor": [[-0.35, 0.18, -0.03], [-0.45, -1.72, -0.03], [-0.09, -0.11, -0.62]]}]}, "ground_state": {"method": "r²SCAN", "program": "dft", "energy_above_hull_meV_per_atom": 48, "magnetic_order": "none"}, "run_times": {"this_property": ["HSE06 single point (13 atoms, 24 k-points): 14 s on 16 vCPUs (AMD EPYC).", "HSE06 DFPT permittivity and Born charges with their ground state (13 atoms, 24 k-points, further k-points of its own for the field's response): 63 s on 16 vCPUs (AMD EPYC).", "Together these used 21 vCPU-minutes."]}}